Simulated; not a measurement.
{"formula": "Cs2SeI6", "space_group": "Fm-3m", "property": "Bader charges", "method": {"name": "r²SCAN+rVV10, with Bader's analysis of the density", "program": "our DFT code", "known_error": "In our tests on over 100 crystals, our DFT code's and VASP's mean charges of an element differed by 0.01 e in the median, and by about 0.3 e at most, in perchlorates, where our DFT code's match a calculation with all the electrons."}, "notes": ["A Bader charge is not an oxidation state: in a salt it's usually smaller, and in an alloy it also counts how the atoms share the space.", "Our own script averages the atoms' charges, and gives any maximum of the density on a bond between two like atoms of a non-metal or metalloid to those atoms.", "The values leave out spin–orbit coupling.", "The remaining notes are on the crystal's structure and ground state.", "With spin–orbit coupling a gap in r²SCAN+rVV10 is usually too narrow, so it needn't be nearer the real one than the gap without."], "caution": "The crystal's structure or ground state is in some doubt; see the notes after the results.", "structure": {"cell": {"a": 11.453}, "sites": [["Cs", "8c", 0.25, 0.25, 0.25], ["Se", "4a", 0, 0, 0], ["I", "24e", 0.2464, 0, 0]], "relaxed_in": "r²SCAN+rVV10", "starting_structure": "a calculated one, made by putting other elements into a structure from the Materials Project or the Crystallography Open Database and relaxing it with the learned potential PET-OMat"}, "values": {"mean_charges_e": {"Cs": 0.83, "Se": 0.38, "I": -0.34}, "mean_basin_volumes_Å3": {"Cs": 38.8, "Se": 18.8, "I": 46.5}}, "ground_state": {"method": "r²SCAN+rVV10", "program": "our DFT code", "energy_above_hull_meV_per_atom": 0, "magnetic_order": "none"}, "notes_on_the_results": {"notes": ["The remaining notes are on the crystal's structure and ground state.", "At its size, the gap in r²SCAN+rVV10 is typically 20 to 40% too narrow, by our tests, and can be under half the real one."]}, "run_times": {"this_property": ["Our DFT code, r²SCAN+rVV10 single point with Bader charges (9 atoms, 5×5×5 k-mesh): 44 s on 4 vCPUs (Intel Xeon)."]}}